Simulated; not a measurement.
{"material": "Ti₃SiC₂ on 4H-SiC(000-1)", "family": "contacts to silicon carbide", "design": {"semiconductor": "4H-SiC", "face": "(000-1)", "contact": "Ti3SiC2"}, "name": "Ti₃SiC₂ on 4H-SiC(000-1)", "semiconductor": "4H-SiC", "semiconductor_face": "(000-1)", "contact": "Ti3SiC2", "contact_structure": "MAX phase", "contact_space_group": "P6_3/mmc", "spin": "none, so any magnetic order is left out", "terminating_element": null, "segregated_element": null, "method": "Periodic cells of alternating semiconductor and contact, each with two interfaces and its own orientation of the contact, which takes the strain. The learned potential PET-MAD chose each cell's endings and arrangement. Our DFT code then relaxed all but the semiconductor's middle in r²SCAN (PAW, 480 eV). A barrier joins r²SCAN's Fermi level to the bulk's HSE06 band edges through the electrostatic potential in that middle, with spin–orbit coupling in the valence edge. It is the named face's, and the interface energy is the mean of that face's and the opposite one's. The interface energy is against the bulk semiconductor and the strained contact, whose strain energy is the learned potential's, at the chemical potentials given, which are in the middle of any range that is left free, and against the pure element for any added atoms. That with no reservoir has each cell at the potentials that favour it least, of those that the two crystals allow. A relaxation has settled once its forces are under 0.12 eV/Å and the next step promises under 0.03 eV, or once they are under 0.35 eV/Å and two steps have gained under 0.03 eV.", "check_against_measurements": {"summary": "This method failed its comparison with measurements on such contacts. Against 8 published barriers of cleanly laid or reacted contacts on bare 6H-SiC, it was 0.39 eV off (root mean square), and 0.18 eV too high on average. Seven more, on oxygen-covered 3C-SiC, were 0.71 eV too low. Over all 15, the difference between two contacts was 0.51 eV off, which is worse than the 0.41 eV of predicting none, and had the right sign in only 12 of 23 pairs that differ by 0.2 eV or more. Most compounds, and interface energies, are unchecked. The calculated gaps are 0.11 to 0.14 eV under the measured ones in Hara's thesis (Kyoto University). So these values are this method's, and aren't known to be a real contact's.", "properties": {}}, "notes": ["with one cell, the barrier is that of the arrangement found, and another search could give a different one", "on this polar face the barrier is rough, as the potential's slope in the semiconductor's middle is followed in a straight line to the face", "every interface is clean and at 0 K; the search lets the outer 3 to 4 Å of each crystal mix, which for a reactive metal can take up most or all of the contact, as that may be only 11 Å thick", "the search is short and can miss the lowest arrangement, and the barriers have no image lowering or band bending", "the k-mesh is shifted to leave out the zone's centre, so states at a band's very edge aren't sampled; a negative barrier means that the Fermi level lies in the band, and its size is rough", "VASP supplied the band edges' small steps from the k-mesh to the true extrema, and the spin–orbit shift", "the search could add or remove outer atoms, so the element that meets the contact needn't be the one that usually ends this face"], "electron_barrier_eV": 0.49, "hole_barrier_eV": 2.65, "hse06_band_gap_eV": 3.14, "interface_energy_J_per_m2": 0.57, "interface_energy_with_no_reservoir_J_per_m2": 0.92, "values_are": "means over the cells", "cells_without_a_result": 0, "barrier_standard_error_eV": 0.27, "barrier_standard_error_is": "from the 0.27 eV by which such a contact's cells usually scatter", "chemical_potentials_against_the_elements_eV": {"Si": -0.36, "C": -0.36, "Ti": -1.59}, "cells": [{"contact_face": "(0001)", "contact_strains_percent": [0.3, 0.3], "area_angstrom2": 24.6, "formula": "C39Si30Ti18", "electron_barrier_eV": 0.49, "hole_barrier_eV": 2.65, "interface_energy_J_per_m2": 0.57, "rough_electron_barrier_at_the_opposite_face_eV": 1.22, "k_mesh": [6, 6, 1], "largest_force_eV_per_angstrom": 0.054, "relaxation_settled": true, "thickest_mixed_layer_angstrom": 0.0, "contact_atoms": 33, "contact_atoms_over_3.6_angstrom_from_the_semiconductors": 24, "structure_from_the_learned_potential": {"lattice_angstrom": [[4.614, 2.664, 0.0], [-4.614, 2.664, 0.0], [-0.009, -1.789, 38.074]], "species": ["Ti", "Ti", "Ti", "C", "C", "C", "Ti", "Ti", "Ti", "Si", "Si", "Si", "C", "C", "C", "Si", "Si", "Si", "C", "C", "C", "Si", "Si", "Si", "C", "C", "C", "Si", "Si", "Si", "C", "C", "C", "Si", "Si", "Si", "C", "C", "C", "Si", "Si", "Si", "C", "C", "C", "Si", "Si", "Si", "C", "C", "C", "Si", "Si", "Si", "C", "C", "C", "Si", "Si", "Si", "C", "C", "C", "Ti", "Ti", "Ti", "C", "C", "C", "Ti", "Ti", "Ti", "C", "C", "C", "Ti", "Ti", "Ti", "Si", "Si", "Si", "Ti", "Ti", "Ti", "C", "C", "C"], "cartesian_positions_angstrom": [[-4.608, 2.669, -14.757], [1.544, 2.669, -14.757], [-1.532, 2.669, -14.757], [0.005, 1.78, -13.493], [-1.533, 4.444, -13.493], [1.543, 4.444, -13.493], [-1.535, 0.893, -12.354], [-3.072, 3.557, -12.354], [0.003, 3.557, -12.354], [0.002, 5.33, -10.358], [1.54, 2.666, -10.358], [-1.536, 2.666, -10.358], [-3.074, 3.554, -9.766], [0.002, 3.554, -9.766], [3.078, 3.554, -9.766], [-3.076, 3.555, -7.863], [-1.539, 0.891, -7.863], [-0.0, 3.554, -7.863], [-1.538, 4.442, -7.259], [-3.077, 1.779, -7.258], [-0.001, 1.778, -7.259], [0.0, 1.777, -5.349], [1.538, 4.442, -5.348], [-1.537, 4.442, -5.348], [1.539, 0.89, -4.728], [-1.538, 0.89, -4.728], [0.0, 3.552, -4.728], [1.538, 0.888, -2.832], [-1.538, 0.888, -2.832], [0.0, 3.552, -2.832], [-1.538, 2.664, -2.209], [0.0, 0.0, -2.209], [1.538, 2.664, -2.209], [-1.538, 2.664, -0.315], [0.0, 0.0, -0.315], [1.538, 2.664, -0.315], [1.538, 0.888, 0.315], [-1.538, 0.888, 0.315], [0.0, 3.552, 0.315], [1.538, 0.888, 2.203], [-1.538, 0.888, 2.203], [0.0, 3.552, 2.203], [0.0, 1.776, 2.826], [1.538, 4.44, 2.826], [-1.538, 4.44, 2.826], [0.001, 1.775, 4.716], [1.537, 4.438, 4.716], [-1.538, 4.44, 4.716], [1.538, 0.886, 5.356], [-1.538, 0.888, 5.356], [-0.002, 3.55, 5.356], [1.537, 0.885, 7.23], [-1.539, 0.885, 7.23], [-0.001, 3.549, 7.23], [-0.001, -0.003, 7.864], [-1.539, 2.661, 7.864], [1.537, 2.66, 7.864], [1.539, 2.661, 9.739], [-1.536, 2.661, 9.739], [-4.612, 2.661, 9.739], [-3.074, 3.548, 10.419], [0.002, 3.548, 10.419], [-1.536, 0.885, 10.419], [-3.074, 1.773, 12.068], [0.001, 1.773, 12.068], [-1.536, 4.437, 12.068], [-4.612, 2.658, 13.166], [-1.537, 2.658, 13.166], [1.539, 2.658, 13.166], [0.0, 3.548, 14.451], [-1.537, 0.884, 14.451], [-3.075, 3.548, 14.451], [-3.075, 1.77, 15.756], [-1.537, 4.433, 15.756], [0.001, 1.77, 15.756], [-4.612, 2.659, 16.85], [1.539, 2.659, 16.85], [-1.537, 2.659, 16.85], [-3.078, 3.545, 18.883], [-1.54, 0.881, 18.883], [-0.002, 3.545, 18.883], [-4.617, 2.658, 20.91], [1.534, 2.658, 20.91], [-1.541, 2.658, 20.91], [1.535, 4.431, 22.009], [-1.541, 4.431, 22.009], [-0.003, 1.767, 22.009]]}, "structure_relaxed_in_r2scan": {"lattice_angstrom": [[4.614, 2.664, 0.0], [-4.614, 2.664, 0.0], [-0.003, -1.786, 38.117]], "species": ["Ti", "Ti", "Ti", "C", "C", "C", "Ti", "Ti", "Ti", "Si", "Si", "Si", "C", "C", "C", "Si", "Si", "Si", "C", "C", "C", "Si", "Si", "Si", "C", "C", "C", "Si", "Si", "Si", "C", "C", "C", "Si", "Si", "Si", "C", "C", "C", "Si", "Si", "Si", "C", "C", "C", "Si", "Si", "Si", "C", "C", "C", "Si", "Si", "Si", "C", "C", "C", "Si", "Si", "Si", "C", "C", "C", "Ti", "Ti", "Ti", "C", "C", "C", "Ti", "Ti", "Ti", "C", "C", "C", "Ti", "Ti", "Ti", "Si", "Si", "Si", "Ti", "Ti", "Ti", "C", "C", "C"], "cartesian_positions_angstrom": [[-4.612, 2.666, -14.827], [1.54, 2.666, -14.827], [-1.536, 2.666, -14.827], [0.002, 1.778, -13.572], [-1.536, 4.442, -13.572], [1.54, 4.442, -13.572], [-1.536, 0.888, -12.443], [-3.074, 3.552, -12.443], [0.002, 3.552, -12.443], [0.002, 5.33, -10.393], [1.54, 2.666, -10.393], [-1.536, 2.666, -10.393], [-3.074, 3.554, -9.746], [0.002, 3.554, -9.746], [3.078, 3.554, -9.746], [-3.076, 3.553, -7.871], [-1.538, 0.889, -7.871], [0.0, 3.552, -7.871], [-1.538, 4.44, -7.244], [-3.076, 1.777, -7.244], [-0.0, 1.777, -7.244], [0.0, 1.776, -5.353], [1.538, 4.441, -5.353], [-1.537, 4.44, -5.353], [1.538, 0.889, -4.716], [-1.538, 0.888, -4.716], [0.001, 3.552, -4.716], [1.538, 0.888, -2.832], [-1.538, 0.888, -2.832], [0.0, 3.552, -2.832], [-1.538, 2.664, -2.209], [0.0, 0.0, -2.209], [1.538, 2.664, -2.209], [-1.538, 2.664, -0.315], [0.0, 0.0, -0.315], [1.538, 2.664, -0.315], [1.538, 0.888, 0.315], [-1.538, 0.888, 0.315], [0.0, 3.552, 0.315], [1.538, 0.888, 2.203], [-1.538, 0.888, 2.203], [0.0, 3.552, 2.203], [0.0, 1.776, 2.826], [1.538, 4.44, 2.826], [-1.538, 4.44, 2.826], [-0.0, 1.775, 4.719], [1.538, 4.438, 4.719], [-1.538, 4.438, 4.719], [1.537, 0.887, 5.353], [-1.538, 0.886, 5.353], [0.0, 3.551, 5.353], [1.538, 0.886, 7.24], [-1.538, 0.885, 7.24], [-0.001, 3.549, 7.24], [-0.0, -0.002, 7.864], [-1.538, 2.661, 7.864], [1.537, 2.661, 7.864], [1.537, 2.661, 9.758], [-1.538, 2.661, 9.758], [-4.614, 2.661, 9.758], [-3.076, 3.548, 10.412], [-0.0, 3.548, 10.412], [-1.538, 0.884, 10.412], [-3.076, 1.775, 12.095], [-0.001, 1.775, 12.095], [-1.538, 4.439, 12.095], [-4.614, 2.662, 13.177], [-1.538, 2.662, 13.177], [1.537, 2.662, 13.177], [-0.001, 3.547, 14.443], [-1.538, 0.883, 14.443], [-3.076, 3.547, 14.443], [-3.076, 1.772, 15.735], [-1.539, 4.436, 15.735], [-0.001, 1.772, 15.735], [-4.614, 2.66, 16.82], [1.537, 2.66, 16.82], [-1.539, 2.66, 16.82], [-3.077, 3.54, 18.864], [-1.539, 0.876, 18.864], [-0.001, 3.54, 18.864], [-4.615, 2.656, 20.897], [1.537, 2.656, 20.897], [-1.539, 2.656, 20.897], [1.537, 4.431, 21.991], [-1.539, 4.431, 21.991], [-0.001, 1.767, 21.991]]}}], "notes_on_the_results": {"notes": ["the search could add or remove atoms at the chemical potentials given, as if from a reservoir, and the interface energy includes what that gained; had the two crystals been their only source, with pure elements left over, the same cells would give 0.92 J/m², or less if those elements reacted in turn"]}, "run_times": ["structure search with the learned potential PET-MAD, 2 runs (87 to 252 atoms): 671 to 1,677 s each on 16 vCPUs (AMD EPYC).", "r²SCAN relaxation in our DFT code (87 atoms): 146 s on 16 vCPUs (AMD EPYC).", "r²SCAN single point in our DFT code (87 atoms): 112 s on 16 vCPUs (AMD EPYC)."]}